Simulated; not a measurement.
{"formula": "ZnCoF4", "space_group": "P2_1/c", "property": "magnetic ordering temperature, exchange couplings and magnons", "method": {"name": "r²SCAN+U (U = 2.3 eV on Co) fit to collinear orders' energies, with a classical Monte Carlo", "program": "The DFT code and UppASD 6.0.2", "known_error": "On oxides and fluorides with a U it was mostly too low, and came within a quarter of the measured ordering temperature for 7 of 9 in our first test but only 1 of 11 in a second, where it gave 0.1 to 2 times the measured one, and it was far too high for a ferromagnetic iodide."}, "notes": ["The couplings are from the energies of collinear orders, with the relaxed crystal held. 18 runs were made, in cells of up to 24 atoms. The k-meshes have 32 to 64 points.", "The magnons are from linear spin-wave theory without anisotropy.", "The Curie–Weiss temperature is much rougher than an ordering temperature, and can have the wrong sign where couplings compete.", "A coupling's neighbours are the number of such pairs that an atom of its first site has, on average.", "With the same couplings, quantum spins S would have mean-field and Curie–Weiss temperatures (S + 1)/S times as large as these classical ones.", "With a U the couplings and magnons may still be too strong. Classical spins order too low, which can hide that in the temperature.", "The remaining notes are on the crystal's structure and ground state.", "In our tests on five chlorides and bromides, the gap in r²SCAN with a U was up to 1.5 eV too narrow. We have tested no fluoride, whose gap may be several eV too narrow.", "r²SCAN+U can choose the wrong magnetic order, or give one to a crystal that really has none."], "structure": {"cell": {"a": 5.661, "b": 4.698, "c": 5.655, "beta": 112.05}, "sites": [["Zn", "2a", 0, 0, 0], ["Co", "2d", 0.5, 0, 0.5], ["F", "4e", 0.1506, 0.197, 0.345], ["F", "4e", 0.3464, 0.6944, 0.6485]], "relaxed_in": "r²SCAN+U (U = 2.3 eV on Co)", "starting_structure": "a calculated one from the Alexandria database"}, "values": {"neel_temperature_K": 16, "mean_field_temperature_K": 25, "curie_weiss_temperature_K": -24, "model_keeps_the_order": true, "magnon_bandwidth_meV": 4.3, "fastest_magnon_speed_km_per_s": 1.8, "slowest_magnon_speed_km_per_s": 0.9, "mean_spins_with_what_they_induce_μB": {"Co": 3.0}, "chief_couplings": [{"pair": "Co–Co", "distance_Å": 3.68, "neighbours": 4, "spins": "opposed", "J_meV": -1.49}, {"pair": "Co–Co", "distance_Å": 4.7, "neighbours": 2, "spins": "parallel", "J_meV": -0.01}, {"pair": "Co–Co", "distance_Å": 5.66, "neighbours": 2, "spins": "opposed", "J_meV": -0.1}, {"pair": "Co–Co", "distance_Å": 5.66, "neighbours": 2, "spins": "parallel", "J_meV": -0.04}, {"pair": "Co–Co", "distance_Å": 5.79, "neighbours": 4, "spins": "parallel", "J_meV": 0.03}, {"pair": "Co–Co", "distance_Å": 6.32, "neighbours": 2, "spins": "opposed", "J_meV": -0.07}, {"pair": "Co–Co", "distance_Å": 7.35, "neighbours": 2, "spins": "parallel", "J_meV": 0.01}]}, "ground_state": {"method": "r²SCAN+U", "program": "dft", "energy_above_hull_meV_per_atom": 0, "magnetic_order": "antiferromagnetic"}, "notes_on_the_results": {"notes": ["They are fitted to E = −Σ J e·e over pairs of unit vectors, so a positive J favours parallel spins. There are 7 couplings, out to 7.4 Å, which take in those of longer bonds. The fit misses the energies by 0.00 meV per spin, where those energies span 6.3 meV per spin.", "All of one atom's couplings add up to: Co +6.34 meV. In such a sum each counts as positive where it favours this order. In the model, parallel spins lie 6.3 meV per spin above this order, with the structure held.", "In the model this order is stable against every small turn, so no spiral, canting or other order lies lower."]}, "run_times": {"this_property": ["r²SCAN+U single point, 15 runs (spin-polarised): from 26 s (12 atoms, 64 k-points) to 55 s (24 atoms, 36 k-points) on 4 vCPUs (AMD EPYC), summing to 9.9 min.", "r²SCAN+U single point, 3 runs (24 atoms, spin-polarised): from 11 s to 17 s (both of those: 32 k-points) on 16 vCPUs (AMD EPYC), summing to 44 s.", "UppASD, classical Heisenberg Monte Carlo temperature scan with the model's ground state and spin waves (4 spins and 36 couplings per cell, supercells of some thousands of spins): 26 s on 16 vCPUs (AMD EPYC).", "Together these used 58 vCPU-minutes."]}}